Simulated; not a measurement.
{"formula": "PbBeF4", "space_group": "I4_1/amd", "property": "Bader charges", "method": {"name": "r²SCAN, with Bader's analysis of the density", "program": "our DFT code", "known_error": "In our tests on over 100 crystals, our DFT code's and VASP's mean charges of an element differed by 0.01 e in the median, and by about 0.3 e at most, in perchlorates, where our DFT code's match a calculation with all the electrons."}, "notes": ["A Bader charge is not an oxidation state: in a salt it's usually smaller, and in an alloy it also counts how the atoms share the space.", "Our own script averages the atoms' charges, and gives any maximum of the density on a bond between two like atoms of a non-metal or metalloid to those atoms.", "The values leave out spin–orbit coupling.", "The remaining notes are on the crystal's structure and ground state.", "Without spin–orbit coupling, the gap in r²SCAN of a halide of Tl or Pb is typically about 10% too narrow.", "With spin–orbit coupling a gap in r²SCAN is usually too narrow, so it needn't be nearer the real one than the gap without."], "structure": {"origin_choice": 2, "cell": {"a": 7.329, "c": 6.426}, "sites": [["Pb", "4a", 0, 0.75, 0.125], ["Be", "4b", 0, 0.25, 0.375], ["F", "16h", 0, 0.0816, 0.2263]], "relaxed_in": "r²SCAN", "starting_structure": "a calculated one from the Open Quantum Materials Database"}, "values": {"mean_charges_e": {"Pb": 1.67, "Be": 1.78, "F": -0.86}, "mean_basin_volumes_Å3": {"Pb": 20.3, "Be": 1.3, "F": 16.2}}, "ground_state": {"method": "r²SCAN", "program": "our DFT code", "energy_above_hull_meV_per_atom": 33, "magnetic_order": "none"}, "notes_on_the_results": {"notes": ["The remaining notes are on the crystal's structure and ground state.", "The crystal lies 33 meV per atom above another structure of this formula, one built by analogy with a form of SrBeF₄, in space group P2_1/c."]}, "run_times": {"this_property": ["Our DFT code, r²SCAN single point with Bader charges (12 atoms, 6×6×6 k-mesh): 14 s on 4 vCPUs (Intel Xeon)."]}}